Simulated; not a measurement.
{"formula": "AgGaSiS4", "space_group": "I-4", "property": "second-order optical susceptibility", "method": {"name": "r²SCAN perturbation theory to third order, for the electrons at low frequency with the ions held", "program": "The DFT code, with our own scripts for the figures over directions", "known_error": "In our tests on 17 crystals with gaps over 1.5 eV in r²SCAN, a main entry was typically 15% from the one measured with infrared light and at worst 3 times it, in NaNO₂, and small entries were far rougher."}, "notes": ["The response has local fields but no excitons, and keeps r²SCAN's own gap, which is about 2.9 eV on its k-mesh, though a mesh can miss the band edges.", "d is half of χ⁽²⁾, in Voigt's notation with x, y and z along a, b and c. Symmetry, and Kleinman's at low frequency, gives the entries that aren't listed, and all change sign in the inverted crystal.", "A powder's d is Kurtz and Perry's root mean square over orientations, which ignores phase matching. The largest d is a size, without its sign.", "The remaining notes are on the crystal's structure and ground state.", "r²SCAN puts Cu's and Ag's filled d levels too high, so such a compound's gap is typically 0.6 to 1.1 eV too narrow, and can close."], "values": {"powder_d_pm_per_V": 16.5, "largest_d_with_pump_and_harmonic_polarised_alike_pm_per_V": 22.5, "light_polarised_for_that_d": "at θ = 55° from z and φ = −21° from x", "d_pm_per_V": {"d31": 14.3, "d14": -13.2}, "refractive_indices_for_light_polarised": {"across c": 2.341, "along c": 2.324}, "miller_ratio_pm_per_V": 0.186}, "structure": {"cell": {"a": 5.735, "c": 9.425}, "sites": [["Ag", "2a", 0, 0, 0], ["Ga", "2b", 0, 0, 0.5], ["Si", "2c", 0, 0.5, 0.25], ["S", "8g", 0.2093, 0.253, 0.3617]], "relaxed_in": "r²SCAN", "starting_structure": "a calculated one from the Alexandria database"}, "ground_state": {"method": "r²SCAN", "program": "dft", "energy_above_hull_meV_per_atom": 0, "magnetic_order": "none"}, "notes_on_the_results": {"notes": ["Miller's ratio is the powder's d over the cube of the mean linear susceptibility. The run bounds its own numerical error at 0.01 pm/V in an entry of d."]}, "run_times": {"this_property": ["r²SCAN DFPT Raman tensors and χ⁽²⁾ with their ground state (7 atoms, 3×3×3 k-mesh, 6×6×6 k-mesh for the density and further k-points of its own for the field's response): 41 s on 16 vCPUs (AMD EPYC)."]}}